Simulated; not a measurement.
{"step": "MoO2I2* → MoO2I* + I*", "face": "Mo(321)", "about": "Part of a network of reactions for the thermal atomic layer deposition of Mo on itself. The slab was cut from the crystal at rev-vdW-DF2's lattice (a = 3.149 Å), and is 8.2 Å thick, with its lowest 45% of atoms held. It has narrow (110) terraces, between close-packed steps. In rev-vdW-DF2's tests of this slab with Cl, CO and an adatom, a finer k-mesh than the energies' moved an energy of adsorption by up to 0.02 eV (0.9%), a wider cell (where the site was the same) by 0.010 eV (0.5%), and more held layers by 0.007 eV (0.4%), where the percentages are of those energies' mean size.", "method": "Plane-wave PAW DFT in our DFT code. rev-vdW-DF2 made the structures and vibrations, from starts that learned potentials proposed, and r²SCAN+rVV10, optB88-vdW and RPBE are single points on those structures. optB88-vdW is close kin to rev-vdW-DF2, so their agreement shows little, and RPBE has no dispersion, so it binds large fragments too weakly. A star marks what is adsorbed. Each fragment is alone in its cell on a clean face, where a film that grows is crowded and rough. Energies are electronic, with no zero-point energy unless they say so. The slab is Mo66, with its lowest 30 atoms held, in a cell of 1.11 nm² by 22.5 Å, with a dipole correction. Its k-mesh is 2×2 shifted for structures and 3×3 for energies, which are extrapolated from a Gaussian smearing of 0.2 eV. Each energy had a search for lower electronic states. rev-vdW-DF2's also tested for a magnet, and the other methods have spin only where it found one. Wavenumbers are with the slab held still, so by the reduced mass the stretch of a bond to one of its atoms is too low, by up to about half where that atom is much the lighter. Reactants and products are each at their lowest found, and apart, from runs that aren't among those timed here. For a metal complex that any cycle doses, a whole silane, H2, O2, O3 and N2O, that is only among the forms in which it lands from the gas. Free molecules and solids were relaxed in rev-vdW-DF2 too, in cells and meshes of their own, and each method has one cutoff for them and the slab. Atoms count as bonded within 1.22 times the sum of their covalent radii plus 0.1 Å, and hollows of different stacking aren't told apart.", "search": "The learned potential PET-MAD began 18 scans and 40 guesses with the bonds half made, and refined the lowest, which it also tried at 24 other places. Another learned potential climbed from 32 copies of the lowest tops. DFT tried 4 of the lowest paths, and a lower one may exist. Moves between sites and conformers are taken to be faster than the step. One calculator jumped between all these structures, which is the likely cause of any warning on its trajectory's energy.", "known_errors": ["Against 15 barriers of small molecules on Ru, Rh, Ir and NiAl, derived from measurements (three are those of functionals that match molecular beams, one of them RPBE), the mean absolute error was 0.41 eV (46% of the mean size) in rev-vdW-DF2, 0.50 (55%) in r²SCAN+rVV10, 0.35 (39%) in optB88-vdW and 0.16 (18%) in RPBE. On average rev-vdW-DF2 put the 7 from the gas 0.56 eV (77%) too low, the 5 splittings on the surface 0.29 eV (31%) too low and the 3 recombinations 0.28 eV (22%) too high. In rev-vdW-DF2, 29 differences between them of over 0.2 eV (0.87 on average) were 58% off, and 86% had the right sign. So rev-vdW-DF2 missed our pass mark (0.2 eV and 25%, with differences under 50% off and 85% right in sign). RPBE met it. Trends between faces are barely tested. No measured case had a halogen, a precursor or a large ligand, or was on Mo or a silicide.", "In all 26 whole reactions that were checked against tabulated enthalpies (of metal halides, carbonyls and RuO₄), all four methods put the way from the gaseous precursor to the film too far uphill, by a mean 1.6 to 1.9 eV a molecule (47% to 57% of the mean size). Their spread doesn't show this error, and how it's shared among the steps is unknown.", "A random 162 steps were searched again on PET-MAD alone, about three times as hard and from another seed. In rev-vdW-DF2 its top was over 0.1 eV lower (about 14% of a typical barrier) in 24, and that much higher in 11. Only 10 of the lower ones were converged saddles that lead to the products, and those were at most 0.5 eV lower.", "As a test of the program alone, VASP made r²SCAN+rVV10 single points on the same structures for 1099 steps of smaller fragments without spin. Its barriers differed from our DFT code's by a mean 0.004 eV (0.6% of their mean size), and by at most 0.03."], "outcome": "The top is a saddle that was converged on DFT's forces, with a negative curvature along its mode. DFT relaxations from its two sides gave the structures before and after it. Those could stop at 0.05 eV/Å, so either may be a shelf and no true minimum.", "top_above_the_reactants_eV": {"rev-vdW-DF2": 0.19, "r²SCAN+rVV10": 0.18, "optB88-vdW": 0.2, "RPBE": 0.15, "range": "0.05 eV, 28% of their mean size (0.02 eV without RPBE)"}, "top_above_the_free_molecule_eV": {"rev-vdW-DF2": -6.87, "r²SCAN+rVV10": -7.64, "optB88-vdW": -6.7, "RPBE": -4.66, "range": "2.98 eV, 46% of their mean size (0.94 eV without RPBE)", "signs": "agree"}, "reaction_energy_eV": {"rev-vdW-DF2": -0.19, "r²SCAN+rVV10": -0.22, "optB88-vdW": -0.2, "RPBE": -0.24, "range": "0.05 eV, 24% of their mean size (0.03 eV without RPBE)", "signs": "agree"}, "rates": {"about": "By transition-state theory, at kT/h over the highest in free energy of the top and the two sides, with no tunnelling, diffusion or count of equivalent paths. Where two fragments meet, a constant is per site, and is to be multiplied by both coverages. The adsorbate's atoms vibrate harmonically on a rigid slab, with imaginary modes and those under 50 cm⁻¹ raised to that, which understates the entropy of what is loosely bound.", "°C": [200, 300, 400], "forward": {"rev-vdW-DF2_zero_point_change_to_the_top_eV": -0.02, "rev-vdW-DF2_prefactor_over_the_top_at_300_°C_per_s": "4.0e+12", "log10_rate_constant_per_s": {"rev-vdW-DF2": [10.7, 11.1, 11.3], "r²SCAN+rVV10": [10.9, 11.2, 11.4], "optB88-vdW": [10.6, 11.0, 11.3], "RPBE": [11.2, 11.4, 11.6], "range": [0.6, 0.4, 0.3], "range_without_RPBE": [0.3, 0.2, 0.1]}}, "backward": {"rev-vdW-DF2_zero_point_change_to_the_top_eV": -0.03, "rev-vdW-DF2_prefactor_over_the_top_at_300_°C_per_s": "4.4e+12", "log10_rate_constant_per_s": {"rev-vdW-DF2": [8.8, 9.5, 10.0], "r²SCAN+rVV10": [8.7, 9.4, 9.9], "optB88-vdW": [8.6, 9.4, 9.9], "RPBE": [8.8, 9.5, 10.0], "range": [0.2, 0.1, 0.1], "range_without_RPBE": [0.2, 0.1, 0.1]}}, "from_the_gas": {"about": "Of an ideal gas that is trapped at every collision, and then either leaves or takes this step, on 15 sites a nm².", "collisions_per_site_and_s_at_10_Pa": [4100.0, 3800.0, 3500.0], "log10_chance_per_collision": {"rev-vdW-DF2": [0.0, 0.0, 0.0], "r²SCAN+rVV10": [0.0, 0.0, 0.0], "optB88-vdW": [0.0, 0.0, 0.0], "RPBE": [0.0, 0.0, 0.0], "range": [0.0, 0.0, 0.0], "range_without_RPBE": [0.0, 0.0, 0.0]}}}, "in_rev-vdW-DF2": {"apart": {"MoO2I2*": "Mo to 6 Mo; I to 1 Mo; I to 3 Mo; O to 3 Mo; O to 2 Mo", "MoO2I*": "Mo to 5 Mo; I to 3 Mo; O to 2 Mo; O to 3 Mo", "I*": "I to 3 Mo"}, "along_the_path": {"before": {"eV_against_the_top_on_the_structures_mesh": -0.19, "parting_Mo1–I2_Å": 2.79, "bonded": "Mo to 6 Mo; I to 1 Mo; I to 3 Mo; O to 3 Mo; O to 2 Mo"}, "top": {"eV_against_the_top_on_the_structures_mesh": 0.0, "parting_Mo1–I2_Å": 3.27, "bonded": "Mo to 6 Mo; I to 2 Mo; I to 3 Mo; O to 3 Mo; O to 2 Mo"}, "after": {"eV_against_the_top_on_the_structures_mesh": -0.25, "parting_Mo1–I2_Å": 4.14, "bonded": "Mo to 5 Mo; I to 3 Mo (×2); O to 2 Mo (×2)"}}, "at_the_top": {"bonds_to_the_slab_Å": {"Mo1–Mo(s)": [2.55, 2.65, 2.69, 2.84, 3.17, 3.2], "I2–Mo(s)": [2.8, 3.08], "I3–Mo(s)": [2.9, 2.9, 2.92], "O4–Mo(s)": [2.07, 2.13, 2.27], "O5–Mo(s)": [1.97, 2.17]}, "own_bonds_Å": {"Mo1–I2": 3.27, "Mo1–I3": 3.19, "Mo1–O4": 2.13, "Mo1–O5": 2.06}, "bader_charge_e": -2.22, "bader_charges_e": {"Mo1": 0.77, "I2": -0.44, "I3": -0.38, "O4": -1.1, "O5": -1.06}, "work_function_eV": {"clean": 4.45, "with_it": 4.41}, "d_band_centre_of_the_bonded_atoms_when_clean_eV": -0.18, "largest_move_of_a_slab_atom_Å": 0.19, "wavenumbers_cm-1": "44i 26 51 62 85 112 113 139 155 209 233 344 384 456 512", "structure_Å": "Mo1 0.00 0.00 0.81; I2 0.08 3.01 2.09; I3 3.02 0.16 1.80; O4 0.69 -2.02 0.75; O5 -1.78 -0.73 1.57; Mo(s) -1.07 0.44 -1.46; Mo(s) 0.99 -1.45 -1.42; Mo(s) -0.08 2.82 -0.71; Mo(s) 1.95 1.01 -0.75; Mo(s) -3.09 -0.29 0.17; Mo(s) -1.26 -2.21 0.07; Mo(s) 0.83 5.23 0.08; Mo(s) 3.96 -0.92 -0.72; Mo(s) 4.90 1.49 0.01; Mo(s) 0.96 -4.01 0.04"}}, "doubts": ["Some of these results are doubtful; see the notes after them."], "notes_on_the_results": {"doubts": ["On PET-MAD the molecule broke as it landed in 84 of 112 tries, so it probably also has a faster way to split than this one."]}, "run_times": ["a search for a fragment's poses with the learned potential PET-MAD (71 atoms): 1,011 s on 16 vCPUs (AMD EPYC).", "a search for a step's saddles with the learned potential PET-MAD (71 atoms): 513 s on 16 vCPUs (AMD EPYC).", "rev-vdW-DF2 search for a saddle and its ends in our DFT code, with the learned potential PET-MAD choosing the steps, 2 runs (71 atoms): 508 to 787 s each on 16 vCPUs (AMD EPYC, Intel Xeon).", "rev-vdW-DF2 relaxation of a slab in our DFT code (66 atoms): 29 s on 16 vCPUs (AMD EPYC).", "rev-vdW-DF2 single point on a slab in our DFT code, with a search for lower electronic states, 3 runs (66 to 71 atoms): 15 to 338 s each on 16 vCPUs (AMD EPYC).", "r²SCAN+rVV10 single point on a slab in our DFT code, with a search for lower electronic states, 2 runs (66 to 71 atoms): 109 to 177 s each on 16 vCPUs (AMD EPYC).", "optB88-vdW single point on a slab in our DFT code, with a search for lower electronic states, 2 runs (66 to 71 atoms): 31 to 57 s each on 16 vCPUs (AMD EPYC).", "RPBE single point on a slab in our DFT code, with a search for lower electronic states, 2 runs (66 to 71 atoms): 29 to 43 s each on 16 vCPUs (AMD EPYC).", "searches for saddles and their ends with a learned potential, and not DFT (71 atoms): 11 s on one shared H100.", "rev-vdW-DF2 force constants of an adsorbate by finite differences in our DFT code (71 atoms): 1,536 s on 16 vCPUs (Intel Xeon)."]}